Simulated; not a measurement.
{"formula": "Ca2FeIr4Si3", "space_group": "P-4m2", "property": "magnetocrystalline anisotropy and orbital moments", "method": {"name": "r²SCAN with spin–orbit coupling, in the projected form, by second variation, summed by tetrahedra", "program": "dft", "known_error": "On 20 ferromagnetic metals in our tests, given their measured structures and orders, it had the measured easy direction for 16 and the anisotropy constant within a factor of two for 10, but another order can reverse its sign. r²SCAN has no unique form for spins that can tilt. On 60 random magnets with small cells, in the DFT code but with smearing, older PAW data and coarser k-meshes, the spin–orbit part in its multicollinear form, which we trust less, differed from the projected form's by a median of 21%, and had the other sign for 6. In the projected form, second variation came within 10% of self-consistent runs for 56 of the 58 of those that had both."}, "notes": ["In the calculated order, spins are opposed in all of the Fe–Fe pairs at 4.11 Å and in none at 5.82 Å. The real crystal's pattern can be another.", "With so heavy an element, second variation can be a third off a self-consistent result.", "The anisotropy is for 0 K, and includes the dipolar energy. We haven't tested the orbital moments against measurements.", "The remaining notes are on the crystal's structure and ground state.", "r²SCAN can give a metal moments that are too large, or that the real one lacks, and can choose the wrong order."], "structure": {"cell": {"a": 4.115, "c": 9.905}, "sites": [["Ca", "2g", 0, 0.5, 0.2516], ["Fe", "1a", 0, 0, 0], ["Ir", "1c", 0.5, 0.5, 0.5], ["Ir", "1d", 0, 0, 0.5], ["Ir", "2g", 0, 0.5, 0.8688], ["Si", "1b", 0.5, 0.5, 0], ["Si", "2g", 0, 0.5, 0.6265]], "relaxed_in": "r²SCAN", "starting_structure": "a calculated one from the Alexandria database"}, "values": {"anisotropy_constant_MJ_per_m3": 3.01, "anisotropy_energy_meV_per_magnetic_atom": 3.2, "easy_axis": "c", "direction_is_clear_of_the_k_point_error": true, "orbital_moments_μB": {"spins along c": {"Fe": 0.053}, "spins along a": {"Fe": 0.057}}}, "ground_state": {"method": "r²SCAN", "program": "dft", "energy_above_hull_meV_per_atom": 0, "magnetic_order": "antiferromagnetic"}, "notes_on_the_results": {"notes": ["Spin–orbit coupling is added to the collinear state by second variation. In r²SCAN the spin moments within atomic spheres are Fe ±3.02 μB.", "The easy axis is c. Spins at right angles to it, along a, cost 3.15 meV per magnetic atom more, so K = 3.01 MJ/m³, to within about 0.14 from the k-points and how they are summed.", "In meV per magnetic atom, the energy along a less that along c is made of +2.85 from spin–orbit coupling in second variation with smearing, +0.30 from removing the smearing and +0.00 from the dipolar fields between the atoms (without a sample's shape). Half the change in each element's spin–orbit energy is Ca −0.03, Fe +0.17, Ir +3.10, Si −0.01. That splits what two elements cause together equally between them, and would add up to the first part if second order were exact.", "Orbital moments are means over a site's atoms, projected on orthogonalised (Löwdin) atomic orbitals, in second variation, and positive where parallel to the atom's spin.", "The dipolar part is summed over the spin density of the run without spin–orbit coupling. It leaves out each atom's field on itself, taking an atom to be all the points that lie nearest to it.", "In its projected form, r²SCAN sees the spin density only along the direction that is being tested, so a tilt of the spins away from that direction has no exchange field.", "The finest k-mesh has 3,969 points. The directions' energies are summed on it by tetrahedra, which have no smearing but converge more slowly with the k-mesh. The density, the spin and orbital moments and the elements' shares have a Gaussian smearing of 0.1 eV. The PAW data and the cutoff, of 627 eV, are the defaults of the DFT code."]}, "run_times": {"this_property": ["r²SCAN single point (20 atoms, 147 k-points, spin-polarised): 93 s on 8 vCPUs (Intel Xeon).", "NumPy and SciPy, dipolar sum over the spin density: 14 s on 8 vCPUs (Intel Xeon).", "r²SCAN single point with force-theorem magnetic anisotropy, continued from the converged state, 2 runs (20 atoms, 147 k-points, spin-polarised): 13 min (1,176-point k-mesh for the non-self-consistent bands) and 22 min (3,969-point k-mesh for the non-self-consistent bands) on 8 vCPUs (Intel Xeon).", "Together these used 5.0 vCPU-hours."]}}